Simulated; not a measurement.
{"formula": "Ba2PtGaO6", "space_group": "R-3m", "property": "Bader charges", "method": {"name": "r²SCAN, with Bader's analysis of the density", "program": "our DFT code", "known_error": "In our tests on over 100 crystals, our DFT code's and VASP's mean charges of an element differed by 0.01 e in the median, and by about 0.3 e at most, in perchlorates, where our DFT code's match a calculation with all the electrons."}, "notes": ["Sites are numbered by element in the order of the structure's list, and are given only where an element's atoms differ by 0.05 e or more.", "A Bader charge is not an oxidation state: in a salt it's usually smaller, and in an alloy it also counts how the atoms share the space.", "Our own script averages the atoms' charges, and gives any maximum of the density on a bond between two like atoms of a non-metal or metalloid to those atoms.", "Electrons between the atoms, as in an electride, count as an atom's unless the density has a maximum there.", "The values leave out spin–orbit coupling.", "The remaining notes are on the crystal's structure and ground state.", "Without a U, r²SCAN can turn an insulating oxide or halide with moments into a metal.", "The magnetic orders were compared without spin–orbit coupling, which is strong on Pt, and can change which is lowest.", "r²SCAN can give a metal moments that are too large, or that the real one lacks, and can choose the wrong order."], "caution": "The crystal's structure or ground state is in some doubt; see the notes after the results.", "structure": {"cell": {"a": 5.738, "c": 28.661}, "sites": [["Ba", "6c", 0, 0, 0.1273], ["Ba", "6c", 0, 0, 0.2864], ["Pt", "3a", 0, 0, 0], ["Pt", "3b", 0, 0, 0.5], ["Ga", "6c", 0, 0, 0.4069], ["O", "18h", 0.1519, 0.8481, 0.4552], ["O", "18h", 0.1639, 0.8361, 0.04]], "relaxed_in": "r²SCAN", "starting_structure": "a calculated one from the Alexandria database"}, "values": {"mean_charges_e": {"Ba": 1.62, "Pt": 1.73, "Ga": 1.98, "O": -1.16}, "charges_of_unlike_sites_e": {"Pt1": 1.82, "Pt2": 1.65}, "mean_basin_volumes_Å3": {"Ba": 21.9, "Pt": 11.5, "Ga": 6.9, "O": 12.3}}, "ground_state": {"method": "r²SCAN", "program": "our DFT code", "energy_above_hull_meV_per_atom": 40, "magnetic_order": "ferromagnetic"}, "notes_on_the_results": {"notes": ["The remaining notes are on the crystal's structure and ground state.", "The Pt ions lie on a symmetry axis and, by a rough count from the net moment, may have their d level partly filled. Uniform strains that split it led to no clearly lower state, but no run started from a Jahn–Teller distortion that alternates from ion to ion. So r²SCAN could have missed a gap that needs such a distortion, or an order of the orbitals or charges."]}, "run_times": {"this_property": ["Our DFT code, r²SCAN single point with Bader charges (20 atoms, 800 k-points, spin-polarised): 91 s on 16 vCPUs (AMD EPYC)."]}}